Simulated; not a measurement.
{"fragment": "CH3CH(CH3)OH", "formula": "C3H8O", "covered_by": "(Cp)*, 3 in the cell, or 1.9 a nm²", "abbreviations": {"Cp": "cyclopentadienyl, C5H5"}, "face": "Ru(0001)", "about": "Part of a network of reactions for the thermal atomic layer deposition of Ru on itself. The slab was cut from the crystal at rev-vdW-DF2's lattice (a = 2.711, c = 4.276 Å), and is 6.4 Å thick, with its lowest 50% of atoms held. In rev-vdW-DF2's tests of this slab with Cl, CO and an adatom, a finer k-mesh than the energies' moved an energy of adsorption by up to 0.01 eV (0.5%), a wider cell (where the site was the same) by 0.01 eV (0.6%), and more held layers by 0.07 eV (3.3%), where the percentages are of those energies' mean size.", "method": "Plane-wave PAW DFT in our DFT code. rev-vdW-DF2 made the structures and vibrations, from starts that learned potentials proposed, and r²SCAN+rVV10, optB88-vdW and RPBE are single points on those structures. optB88-vdW is close kin to rev-vdW-DF2, so their agreement shows little. RPBE has no dispersion, so it binds large fragments too weakly, to the slab and to each other. A star marks what is adsorbed. Energies are electronic, with no zero-point energy unless they say so. PET-MAD ran with D3 dispersion. The slab is Ru100, with its lowest 50 atoms held, in a cell of 1.59 nm² by 25 Å, with a dipole correction. Its k-mesh is 2×2 shifted for structures and 3×3 shifted for energies, which are extrapolated from a Gaussian smearing of 0.2 eV. Each energy had a search for lower electronic states. rev-vdW-DF2's also tested for a magnet, and the other methods have spin only where it found one. In a bond or a structure the slab's atoms are marked (s) and the layer's (l), and z is from the slab's highest atom under the layer alone. Atoms count as bonded within 1.22 times the sum of their covalent radii plus 0.1 Å, and hollows of different stacking aren't told apart. Wavenumbers are with the slab held still, so by the reduced mass the stretch of a bond to one of its atoms is too low, by up to about half where that atom is much the lighter. The layer is held still too, so the stretch of a heavy atom's bond to one of its light atoms can be several times too low. The layer's copies are spectators, and whatever the equation names is added to them. Every structure has that same count, which stay whole on the slab but are arranged anew, and its energy is taken against the layer alone, as its own search arranged it, which needn't be the lowest way. What is added can squeeze the spectators into the rest of a small cell, which can cost more than on a wide face at this coverage. Only a metal atom that is added, bare or in a complex, may bond to spectators, and not if one of its ligands is their like. Any other bond to one counts as another species, and so as another step. Whether such a layer would form, or last at a process's temperature, isn't tested here.", "the_layer_alone_in_rev-vdW-DF2": {"copies_by_their_bonds": {"C to 1 Ru (×5)": 3}}, "known_errors": ["Against 9 binding energies of H, O and small molecules on Ru, Rh and Ir, derived from measurements, the mean absolute error was 0.33 eV (29% of the mean size) in rev-vdW-DF2, 0.49 (43%) in r²SCAN+rVV10, 0.33 (29%) in optB88-vdW and 0.29 (25%) in RPBE. In rev-vdW-DF2, all of them were too strong. RPBE's error is mostly that of NH₃ and two alkanes, which it binds too weakly or not at all. In rev-vdW-DF2, 7 differences between them of over 0.2 eV (0.61 on average) were 25% off, and 100% had the right sign. So rev-vdW-DF2 missed our pass mark (0.2 eV and 25%, with differences under 50% off and 85% right in sign). Trends between faces are barely tested. No measured case had a halogen, a precursor or a large ligand, or was on Mo or a compound.", "That check is of clean faces. Among spectators only two values were checked, water's binding among O on Ru and CO's barrier to burning among O on Rh (with 0.44 of a layer, against the measured 0.5), and the mean absolute error was 0.18 eV (20% of the mean size) in rev-vdW-DF2, 0.33 (37%) in r²SCAN+rVV10, 0.18 (21%) in optB88-vdW and 0.27 (30%) in RPBE. These are too few for a pass.", "A lower arrangement may exist. A fragment that is no step's reactant has seldom had such a start.", "Of 161 random states and tops on covered faces, a search twice as long from another seed found one lower by over 0.1 eV for 29 (18%), by 1.12 eV at most, and only a higher one for 25. It found one for 1 of the 2 that had none.", "In 14 random cases with no spin in the narrower cells, VASP's r²SCAN+rVV10 gave the saddles' heights over their two ends within 0.008 eV of this program's on average (1.0% of their mean size), and 0.04 eV at worst."], "search": "The learned potential PET-MAD relaxed 73 starts, and then 32 changes to the lowest. Another learned potential relaxed the lowest again. DFT relaxed 4 of the proposed structures.", "reaction": "CH3CH(CH3)OH(g) → CH3CH(CH3)OH*", "its_energy_eV": {"covered": {"rev-vdW-DF2": -0.71, "r²SCAN+rVV10": -0.87, "optB88-vdW": -0.8, "RPBE": 0.28, "range": "1.15 eV, 173% of their mean size (0.16 eV without RPBE)", "signs": "differ, but only by RPBE's"}, "clean": {"rev-vdW-DF2": -0.91, "r²SCAN+rVV10": -1.1, "optB88-vdW": -0.97, "RPBE": -0.02}}, "rise_from_the_clean_face_eV": {"rev-vdW-DF2": 0.2, "r²SCAN+rVV10": 0.24, "optB88-vdW": 0.16, "RPBE": 0.31, "range": "0.15 eV, 66% of their mean size (0.08 eV without RPBE)", "signs": "agree"}, "in_rev-vdW-DF2": {"bonded": "O to 1 Ru", "bonded_on_the_clean_face": "O to 1 Ru", "bonds_to_the_slab_Å": {"O11–Ru(s)": [2.36]}, "own_bonds_Å": {"C1–C5": 1.51, "C5–C7": 1.52, "C5–O11": 1.46}, "bader_charge_e": -0.04, "bader_charges_e": {"C1": 0.02, "C5": 0.43, "C7": 0.02, "O11": -1.05}, "work_function_eV": {"the_layer_alone": 3.97, "with_it": 3.66}, "wavenumbers_cm-1": "24 52 81 102 112 173 244 289 362 405 481 528 784 897 907 925 1065 1089 1151 1215 1297 1331 1354 1361 1424 1426 1439 1448 2745 2910 2931 2983 2998 3006 3011 3322", "to_the_nearest_spectators_Å": ["H2–H(l) 2.19", "H2–H(l) 2.28", "H6–H(l) 2.70"], "structure_Å": "C1 0.00 0.00 3.59; H2 -0.62 0.38 2.76; H3 -0.64 -0.57 4.28; H4 0.43 0.86 4.12; C5 1.11 -0.87 3.03; H6 1.71 -0.28 2.30; C7 2.04 -1.45 4.08; H8 1.48 -2.08 4.80; H9 2.83 -2.05 3.61; H10 2.52 -0.63 4.64; O11 0.47 -1.96 2.30; H12 1.14 -2.66 2.12; Ru(s) 0.25 -1.83 -0.05; H(l) -2.51 -0.70 2.53; H(l) -1.09 2.60 2.50; H(l) 2.58 2.26 2.56"}, "notes": ["Some of the clean face's values are from a cell of another width."], "run_times": ["a search for a fragment's layers with the learned potential PET-MAD (180 atoms): 3,117 s on 16 vCPUs (AMD EPYC).", "anneals by molecular dynamics, and relaxations with a learned potential, and not DFT (130 atoms): 112 s on one shared H100.", "relaxations with a learned potential, and not DFT, 2 runs (130 to 142 atoms): 1 to 2 s each on one shared H100.", "rev-vdW-DF2 relaxation of a slab in our DFT code, 8 runs (130 to 142 atoms): 353 to 998 s each on 16 vCPUs (AMD EPYC, Intel Xeon).", "rev-vdW-DF2 single point on a slab in our DFT code, with a search for lower electronic states, 4 runs (130 to 142 atoms): 96 to 1,220 s each on 16 vCPUs (AMD EPYC, Intel Xeon).", "a search for a fragment's poses with the learned potential PET-MAD (112 atoms): 652 s on 16 vCPUs (Intel Xeon).", "a search for a fragment's poses among spectators with the learned potential PET-MAD (142 atoms): 957 s on 16 vCPUs (Intel Xeon).", "r²SCAN+rVV10 single point on a slab in our DFT code, with a search for lower electronic states, 2 runs (130 to 142 atoms): 437 to 556 s each on 16 vCPUs (AMD EPYC, Intel Xeon).", "optB88-vdW single point on a slab in our DFT code, with a search for lower electronic states, 2 runs (130 to 142 atoms): 99 to 176 s each on 16 vCPUs (AMD EPYC, Intel Xeon).", "RPBE single point on a slab in our DFT code, with a search for lower electronic states, 2 runs (130 to 142 atoms): 92 to 140 s each on 16 vCPUs (AMD EPYC, Intel Xeon).", "rev-vdW-DF2 force constants of an adsorbate by finite differences in our DFT code, 2 runs (142 atoms): 1,807 to 2,321 s each on 16 vCPUs (AMD EPYC, Intel Xeon)."]}